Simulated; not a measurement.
{"material": "amorphous AlScO₃ on GaN", "family": "amorphous insulators on GaN and silicon carbide", "design": {"channel": "GaN", "host": "Sc", "guest": "Al", "share": 0.5, "nitrogen": 0}, "what": "one periodic stack of amorphous AlScO₃ and GaN(0001), with two interfaces", "formula": "Al24Ga120Sc24H18N120O81", "method": "Quenched from the melt with the learned potential PET-MAD, and partly relaxed in r²SCAN with the channel's inner planes held. The barriers use this stack's line-up, HSE06 edges for the channel, and dielectric-dependent PBE0 edges for the vibrating glass. The channel is two mirrored halves, whose backs are capped with hydrogen and face each other across a gap.", "check_against_measurements": {"summary": "Barriers for holes were compared with 18 photoemission values from three groups, mostly of simple oxides on GaN. A change of insulator within one group's values was 0.63 eV off, against 1.03 eV for predicting no change, but among the metal oxides alone it was hardly better than predicting no change. Barriers for electrons failed the same check (1.6 eV off, no better than no change), and oxynitrides, the interface's own dipole and the other properties are unchecked.", "properties": {"barrier for holes": {"bar": "missed, with an error in a change of 0.63 eV, where 0.5 was allowed and predicting no change gives 1.03", "least_change_taken_as_resolved": "0.65 eV"}}, "failed": {"barrier for electrons": "an error in a change of 1.63 eV, against a bar of 0.50 and 1.60 for predicting no change"}}, "known_limit": "Against 12 measured cases on GaN and SiC, ten of this method's conduction edges were within about 0.8 eV, as often high as low. MgO's was about 3 eV too low, and that of an oxide of Al and Ti 1.5 eV too high. So a change in the barrier for electrons between insulators was no better than predicting none.", "caveats": ["By our own rule, a cell is partly crystallised if its cations' strongest Bragg peak is over half a perfect crystal's. Glassy ones have 0.15 to 0.4 of it, and some lie between.", "The hybrid's gaps of these glasses can miss those of real films by about 2 eV either way. Silica's is 9.9 eV against a measured 8.9 (Afanas'ev and Stesmans, 2000), and MgO's barriers on GaN are 2.3 eV for holes and 0.1 for electrons, against a measured 1.2 and 2.8 (Supardan and colleagues, 2019)."], "against_photoemission": "This very pair wasn't compared. In the check's Al₂O₃ on GaN, the insulator's conduction edge over the channel's valence edge is 0.13 eV above the median of 3 series of measurements (whose values span 0.8 eV), and the barrier for holes is within 0.1 eV of the median of 2 series of measurements (whose values span 0.8 eV). In the check's Al₀.₆₄Ti₀.₃₆O₁.₆₈ on GaN, the insulator's conduction edge over the channel's valence edge is 1.55 eV above one group's measured value, and the barrier for holes is 0.66 eV above one group's measured value. This design may miss by another amount.", "quench_ps": 13.8, "partly_crystallised": false, "strongest_bragg_peak_of_the_cations": 0.254, "barriers_ev": {"electrons": 2.051, "holes": 1.327}, "r2scan_gap_at_one_k_point_ev": 2.375, "largest_force_left_ev_angstrom": 0.059, "structure_from_learned_potential": {"lattice_angstrom": [[9.567, 5.524, 0.0], [-9.567, 5.524, 0.0], [0.0, 0.0, 45.878]], "sites_fractional": [["Ga", 0.9966, 0.4922, 0.6131], ["Ga", 0.1656, 0.826, 0.611], ["Ga", 0.9996, 0.9962, 0.6113], ["Ga", 0.1622, 0.327, 0.6094], ["Ga", 0.3313, 0.6594, 0.6125], ["Ga", 0.3354, 0.1623, 0.6119], ["Ga", 0.4957, 0.4944, 0.6098], ["Ga", 0.6688, 0.8327, 0.6127], ["Ga", 0.4973, 0.995, 0.6094], ["Ga", 0.6615, 0.3258, 0.6122], ["Ga", 0.8291, 0.6638, 0.6103], ["Ga", 0.8292, 0.1587, 0.6112], ["N", 0.1638, 0.6571, 0.598], ["N", 0.3302, 0.9931, 0.5966], ["N", 0.1675, 0.1624, 0.5978], ["N", 0.3295, 0.495, 0.5968], ["N", 0.4986, 0.8266, 0.5982], ["N", 0.4984, 0.3294, 0.5968], ["N", 0.6624, 0.6644, 0.5973], ["N", 0.8339, 0.9969, 0.5968], ["N", 0.6657, 0.1633, 0.5973], ["N", 0.8304, 0.495, 0.5988], ["N", 0.999, 0.8276, 0.5973], ["N", 0.994, 0.3269, 0.5974], ["Ga", 0.1664, 0.6652, 0.5553], ["Ga", 0.3327, 0.9991, 0.5546], ["Ga", 0.167, 0.1657, 0.5551], ["Ga", 0.3331, 0.5001, 0.5546], ["Ga", 0.4999, 0.8318, 0.5553], ["Ga", 0.4998, 0.3325, 0.5547], ["Ga", 0.6662, 0.667, 0.5549], ["Ga", 0.8335, 0.9997, 0.5548], ["Ga", 0.667, 0.1668, 0.5548], ["Ga", 0.8331, 0.499, 0.5556], ["Ga", 0.0002, 0.8328, 0.5549], ["Ga", 0.9988, 0.3328, 0.5549], ["N", 0.0, 0.5, 0.541], ["N", 0.1667, 0.8333, 0.541], ["N", 0.0, 0.0, 0.541], ["N", 0.1667, 0.3333, 0.541], ["N", 0.3333, 0.6667, 0.541], ["N", 0.3333, 0.1667, 0.541], ["N", 0.5, 0.5, 0.541], ["N", 0.6667, 0.8333, 0.541], ["N", 0.5, 0.0, 0.541], ["N", 0.6667, 0.3333, 0.541], ["N", 0.8333, 0.6667, 0.541], ["N", 0.8333, 0.1667, 0.541], ["Ga", 0.0, 0.5, 0.4983], ["Ga", 0.1667, 0.8333, 0.4983], ["Ga", 0.0, 0.0, 0.4983], ["Ga", 0.1667, 0.3333, 0.4983], ["Ga", 0.3333, 0.6667, 0.4983], ["Ga", 0.3333, 0.1667, 0.4983], ["Ga", 0.5, 0.5, 0.4983], ["Ga", 0.6667, 0.8333, 0.4983], ["Ga", 0.5, 0.0, 0.4983], ["Ga", 0.6667, 0.3333, 0.4983], ["Ga", 0.8333, 0.6667, 0.4983], ["Ga", 0.8333, 0.1667, 0.4983], ["N", 0.1667, 0.6667, 0.4844], ["N", 0.3333, 1.0, 0.4844], ["N", 0.1667, 0.1667, 0.4844], ["N", 0.3333, 0.5, 0.4844], ["N", 0.5, 0.8333, 0.4844], ["N", 0.5, 0.3333, 0.4844], ["N", 0.6667, 0.6667, 0.4844], ["N", 0.8333, 1.0, 0.4844], ["N", 0.6667, 0.1667, 0.4844], ["N", 0.8333, 0.5, 0.4844], ["N", 0.0, 0.8333, 0.4844], ["N", 1.0, 0.3333, 0.4844], ["Ga", 0.1667, 0.6667, 0.4417], ["Ga", 0.3333, 1.0, 0.4417], ["Ga", 0.1667, 0.1667, 0.4417], ["Ga", 0.3333, 0.5, 0.4417], ["Ga", 0.5, 0.8333, 0.4417], ["Ga", 0.5, 0.3333, 0.4417], ["Ga", 0.6667, 0.6667, 0.4417], ["Ga", 0.8333, 1.0, 0.4417], ["Ga", 0.6667, 0.1667, 0.4417], ["Ga", 0.8333, 0.5, 0.4417], ["Ga", 0.0, 0.8333, 0.4417], ["Ga", 1.0, 0.3333, 0.4417], ["N", 0.0, 0.5, 0.4278], ["N", 0.1667, 0.8333, 0.4278], ["N", 0.0, 0.0, 0.4278], ["N", 0.1667, 0.3333, 0.4278], ["N", 0.3333, 0.6667, 0.4278], ["N", 0.3333, 0.1667, 0.4278], ["N", 0.5, 0.5, 0.4278], ["N", 0.6667, 0.8333, 0.4278], ["N", 0.5, 0.0, 0.4278], ["N", 0.6667, 0.3333, 0.4278], ["N", 0.8333, 0.6667, 0.4278], ["N", 0.8333, 0.1667, 0.4278], ["Ga", 0.0, 0.5, 0.3851], ["Ga", 0.1667, 0.8333, 0.3851], ["Ga", 0.0, 0.0, 0.3851], ["Ga", 0.1667, 0.3333, 0.3851], ["Ga", 0.3333, 0.6667, 0.3851], ["Ga", 0.3333, 0.1667, 0.3851], ["Ga", 0.5, 0.5, 0.3851], ["Ga", 0.6667, 0.8333, 0.3851], ["Ga", 0.5, 0.0, 0.3851], ["Ga", 0.6667, 0.3333, 0.3851], ["Ga", 0.8333, 0.6667, 0.3851], ["Ga", 0.8333, 0.1667, 0.3851], ["N", 0.1667, 0.6667, 0.3712], ["N", 0.3333, 1.0, 0.3712], ["N", 0.1667, 0.1667, 0.3712], ["N", 0.3333, 0.5, 0.3712], ["N", 0.5, 0.8333, 0.3712], ["N", 0.5, 0.3333, 0.3712], ["N", 0.6667, 0.6667, 0.3712], ["N", 0.8333, 1.0, 0.3712], ["N", 0.6667, 0.1667, 0.3712], ["N", 0.8333, 0.5, 0.3712], ["N", 0.0, 0.8333, 0.3712], ["N", 1.0, 0.3333, 0.3712], ["H", 0.3333, 1.0, 0.3489], ["H", 0.1667, 0.1667, 0.3489], ["H", 0.3333, 0.5, 0.3489], ["H", 0.5, 0.8333, 0.3489], ["H", 0.6667, 0.6667, 0.3489], ["H", 0.6667, 0.1667, 0.3489], ["H", 0.8333, 0.5, 0.3489], ["H", 0.0, 0.8333, 0.3489], ["H", 1.0, 0.3333, 0.3489], ["Ga", 0.9988, 0.5015, 0.0002], ["Ga", 0.1683, 0.8393, 0.9994], ["Ga", 0.0004, 0.0031, 0.0002], ["Ga", 0.1712, 0.3344, 0.9999], ["Ga", 0.3396, 0.6763, 0.9995], ["Ga", 0.3369, 0.171, 0.0018], ["Ga", 0.5047, 0.5023, 0.9998], ["Ga", 0.6692, 0.8387, 0.9992], ["Ga", 0.5003, 0.0055, 0.002], ["Ga", 0.6697, 0.3395, 0.9996], ["Ga", 0.8366, 0.6734, 1.0], ["Ga", 0.8346, 0.1694, 0.999], ["N", 0.1684, 0.6703, 0.0125], ["N", 0.3326, 0.0024, 0.0149], ["N", 0.1688, 0.169, 0.0143], ["N", 0.3363, 0.5061, 0.0126], ["N", 0.5017, 0.8385, 0.0148], ["N", 0.5041, 0.3367, 0.0147], ["N", 0.6686, 0.6709, 0.0134], ["N", 0.8356, 0.0051, 0.0139], ["N", 0.6693, 0.1728, 0.0137], ["N", 0.834, 0.504, 0.014], ["N", 0.0028, 0.838, 0.0142], ["N", 0.0043, 0.3364, 0.0133], ["Ga", 0.1672, 0.6672, 0.056], ["Ga", 0.3329, 0.9999, 0.057], ["Ga", 0.1667, 0.1668, 0.0568], ["Ga", 0.3337, 0.5009, 0.056], ["Ga", 0.5004, 0.8336, 0.0568], ["Ga", 0.5011, 0.334, 0.0569], ["Ga", 0.6671, 0.6674, 0.0562], ["Ga", 0.8335, 0.0007, 0.0563], ["Ga", 0.6676, 0.168, 0.0564], ["Ga", 0.8332, 0.5004, 0.0565], ["Ga", 0.0005, 0.834, 0.0565], ["Ga", 0.0005, 0.3335, 0.0561], ["N", 0.0, 0.5, 0.0706], ["N", 0.1667, 0.8333, 0.0706], ["N", 0.0, 0.0, 0.0706], ["N", 0.1667, 0.3333, 0.0706], ["N", 0.3333, 0.6667, 0.0706], ["N", 0.3333, 0.1667, 0.0706], ["N", 0.5, 0.5, 0.0706], ["N", 0.6667, 0.8333, 0.0706], ["N", 0.5, 0.0, 0.0706], ["N", 0.6667, 0.3333, 0.0706], ["N", 0.8333, 0.6667, 0.0706], ["N", 0.8333, 0.1667, 0.0706], ["Ga", 0.0, 0.5, 0.1132], ["Ga", 0.1667, 0.8333, 0.1132], ["Ga", 0.0, 0.0, 0.1132], ["Ga", 0.1667, 0.3333, 0.1132], ["Ga", 0.3333, 0.6667, 0.1132], ["Ga", 0.3333, 0.1667, 0.1132], ["Ga", 0.5, 0.5, 0.1132], ["Ga", 0.6667, 0.8333, 0.1132], ["Ga", 0.5, 0.0, 0.1132], ["Ga", 0.6667, 0.3333, 0.1132], ["Ga", 0.8333, 0.6667, 0.1132], ["Ga", 0.8333, 0.1667, 0.1132], ["N", 0.1667, 0.6667, 0.1272], ["N", 0.3333, 1.0, 0.1272], ["N", 0.1667, 0.1667, 0.1272], ["N", 0.3333, 0.5, 0.1272], ["N", 0.5, 0.8333, 0.1272], ["N", 0.5, 0.3333, 0.1272], ["N", 0.6667, 0.6667, 0.1272], ["N", 0.8333, 1.0, 0.1272], ["N", 0.6667, 0.1667, 0.1272], ["N", 0.8333, 0.5, 0.1272], ["N", 0.0, 0.8333, 0.1272], ["N", 1.0, 0.3333, 0.1272], ["Ga", 0.1667, 0.6667, 0.1698], ["Ga", 0.3333, 1.0, 0.1698], ["Ga", 0.1667, 0.1667, 0.1698], ["Ga", 0.3333, 0.5, 0.1698], ["Ga", 0.5, 0.8333, 0.1698], ["Ga", 0.5, 0.3333, 0.1698], ["Ga", 0.6667, 0.6667, 0.1698], ["Ga", 0.8333, 1.0, 0.1698], ["Ga", 0.6667, 0.1667, 0.1698], ["Ga", 0.8333, 0.5, 0.1698], ["Ga", 0.0, 0.8333, 0.1698], ["Ga", 1.0, 0.3333, 0.1698], ["N", 0.0, 0.5, 0.1838], ["N", 0.1667, 0.8333, 0.1838], ["N", 0.0, 0.0, 0.1838], ["N", 0.1667, 0.3333, 0.1838], ["N", 0.3333, 0.6667, 0.1838], ["N", 0.3333, 0.1667, 0.1838], ["N", 0.5, 0.5, 0.1838], ["N", 0.6667, 0.8333, 0.1838], ["N", 0.5, 0.0, 0.1838], ["N", 0.6667, 0.3333, 0.1838], ["N", 0.8333, 0.6667, 0.1838], ["N", 0.8333, 0.1667, 0.1838], ["Ga", 0.0, 0.5, 0.2264], ["Ga", 0.1667, 0.8333, 0.2264], ["Ga", 0.0, 0.0, 0.2264], ["Ga", 0.1667, 0.3333, 0.2264], ["Ga", 0.3333, 0.6667, 0.2264], ["Ga", 0.3333, 0.1667, 0.2264], ["Ga", 0.5, 0.5, 0.2264], ["Ga", 0.6667, 0.8333, 0.2264], ["Ga", 0.5, 0.0, 0.2264], ["Ga", 0.6667, 0.3333, 0.2264], ["Ga", 0.8333, 0.6667, 0.2264], ["Ga", 0.8333, 0.1667, 0.2264], ["N", 0.1667, 0.6667, 0.2404], ["N", 0.3333, 1.0, 0.2404], ["N", 0.1667, 0.1667, 0.2404], ["N", 0.3333, 0.5, 0.2404], ["N", 0.5, 0.8333, 0.2404], ["N", 0.5, 0.3333, 0.2404], ["N", 0.6667, 0.6667, 0.2404], ["N", 0.8333, 1.0, 0.2404], ["N", 0.6667, 0.1667, 0.2404], ["N", 0.8333, 0.5, 0.2404], ["N", 0.0, 0.8333, 0.2404], ["N", 1.0, 0.3333, 0.2404], ["H", 0.3333, 1.0, 0.2626], ["H", 0.1667, 0.1667, 0.2626], ["H", 0.3333, 0.5, 0.2626], ["H", 0.5, 0.8333, 0.2626], ["H", 0.6667, 0.6667, 0.2626], ["H", 0.6667, 0.1667, 0.2626], ["H", 0.8333, 0.5, 0.2626], ["H", 0.0, 0.8333, 0.2626], ["H", 1.0, 0.3333, 0.2626], ["Sc", 0.9866, 0.3065, 0.6727], ["O", 0.6917, 0.7175, 0.8579], ["Sc", 0.1967, 0.697, 0.9307], ["O", 0.2498, 0.5094, 0.7778], ["Sc", 0.8405, 0.7032, 0.7289], ["O", 0.7051, 0.4756, 0.7542], ["O", 0.5666, 0.1633, 0.7504], ["O", 0.9538, 0.2571, 0.7804], ["O", 0.9457, 0.8093, 0.8872], ["O", 0.9492, 0.269, 0.8552], ["O", 0.8269, 0.986, 0.8756], ["O", 0.9999, 0.9779, 0.6507], ["Al", 0.4802, 0.8727, 0.8241], ["O", 0.2254, 0.2833, 0.8116], ["O", 0.5508, 0.7492, 0.8124], ["Sc", 0.011, 0.3495, 0.9353], ["Sc", 0.0476, 0.4667, 0.7777], ["Al", 0.49, 0.3212, 0.94], ["O", 0.8121, 0.5197, 0.7006], ["Al", 0.1331, 0.1539, 0.9389], ["O", 0.7746, 0.8218, 0.7043], ["O", 0.4996, 0.5003, 0.7921], ["O", 0.7375, 0.5288, 0.9087], ["O", 0.0094, 0.2667, 0.7172], ["O", 0.0838, 0.1243, 0.8559], ["Al", 0.8408, 0.5283, 0.9422], ["O", 0.5127, 0.9969, 0.6497], ["Al", 0.5785, 0.6085, 0.8261], ["O", 0.5406, 0.271, 0.8021], ["O", 0.8349, 0.1993, 0.9596], ["O", 0.1631, 0.6939, 0.7047], ["O", 0.6686, 0.2321, 0.8611], ["Al", 0.623, 0.443, 0.7879], ["Al", 0.5964, 0.7483, 0.712], ["O", 0.4929, 0.1688, 0.919], ["O", 0.3576, 0.8775, 0.7473], ["Al", 0.1641, 0.7914, 0.802], ["O", 0.2904, 0.4119, 0.7001], ["O", 0.9798, 0.4984, 0.9598], ["O", 0.0109, 0.7604, 0.8211], ["Al", 0.178, 0.7845, 0.7377], ["O", 0.0391, 0.8141, 0.7442], ["O", 0.7074, 0.8708, 0.6523], ["O", 0.3462, 0.1343, 0.6506], ["Al", 0.8948, 0.6322, 0.8888], ["O", 0.1847, 0.8592, 0.9585], ["O", 0.3005, 0.7643, 0.8137], ["Sc", 0.3692, 0.724, 0.7737], ["O", 0.0428, 0.2023, 0.913], ["O", 0.6013, 0.9824, 0.9135], ["O", 0.3254, 0.3301, 0.7484], ["Al", 0.3223, 0.4008, 0.7831], ["O", 0.1756, 0.3179, 0.9589], ["Al", 0.8865, 0.5811, 0.8246], ["O", 0.4612, 0.4723, 0.8511], ["O", 0.4009, 0.1764, 0.8604], ["Sc", 0.9968, 0.645, 0.677], ["O", 0.3347, 0.6405, 0.6536], ["Sc", 0.3637, 0.5154, 0.9338], ["Sc", 0.4638, 0.0219, 0.8817], ["Al", 0.1656, 0.2413, 0.7243], ["O", 0.365, 0.7085, 0.9575], ["O", 0.9829, 0.4713, 0.654], ["O", 0.9829, 0.8077, 0.6904], ["O", 0.1418, 0.6767, 0.7696], ["Sc", 0.0215, 0.9376, 0.7745], ["Sc", 0.5734, 0.5385, 0.8884], ["O", 0.4928, 0.0076, 0.9615], ["Al", 0.4325, 0.4071, 0.7171], ["O", 0.1887, 0.5186, 0.9191], ["O", 0.6448, 0.1391, 0.6953], ["O", 0.6572, 0.8573, 0.9608], ["O", 0.8622, 0.6815, 0.9603], ["Al", 0.8538, 0.838, 0.6694], ["O", 0.5411, 0.8608, 0.695], ["Al", 0.4932, 0.1444, 0.6723], ["Sc", 0.1744, 0.9955, 0.6767], ["Sc", 0.0164, 0.8548, 0.9327], ["O", 0.4898, 0.4691, 0.9605], ["O", 0.7201, 0.5587, 0.8173], ["O", 0.0026, 0.6524, 0.9183], ["Sc", 0.6447, 0.4854, 0.6721], ["O", 0.541, 0.939, 0.7867], ["O", 0.5008, 0.8723, 0.8623], ["Al", 0.9714, 0.1529, 0.8787], ["O", 0.358, 0.9914, 0.6933], ["Al", 0.6606, 0.0034, 0.6688], ["O", 0.9282, 0.4753, 0.8054], ["O", 0.8932, 0.522, 0.8611], ["Al", 0.5387, 0.2072, 0.8368], ["O", 0.4119, 0.3776, 0.9108], ["O", 0.85, 0.3222, 0.9079], ["O", 0.5345, 0.7533, 0.7473], ["Al", 0.9224, 0.1562, 0.7484], ["O", 0.7509, 0.0267, 0.7459], ["O", 0.5682, 0.5751, 0.7074], ["Sc", 0.3326, 0.8132, 0.6769], ["O", 0.2205, 0.9617, 0.7883], ["O", 0.1578, 0.3449, 0.6497], ["Al", 0.3288, 0.0241, 0.9374], ["Al", 0.3213, 0.477, 0.6643], ["O", 0.8049, 0.6639, 0.6508], ["O", 0.0537, 0.1112, 0.7533], ["Al", 0.5239, 0.8747, 0.9462], ["Sc", 0.6796, 0.1804, 0.9333], ["O", 0.3186, 0.8877, 0.9108], ["Sc", 0.2985, 0.2695, 0.8536], ["O", 0.4663, 0.0298, 0.8286], ["O", 0.5177, 0.6641, 0.9084], ["O", 0.01, 0.0063, 0.96], ["Sc", 0.0155, 0.1896, 0.817], ["O", 0.8142, 0.7965, 0.7646], ["O", 0.6281, 0.312, 0.6519], ["O", 0.6746, 0.3627, 0.9568], ["O", 0.824, 0.1494, 0.6527], ["O", 0.1851, 0.044, 0.9204], ["Sc", 0.561, 0.9974, 0.7313], ["Sc", 0.4368, 0.0577, 0.7835], ["Sc", 0.9029, 0.8869, 0.8511], ["Sc", 0.674, 0.3277, 0.7248], ["O", 0.1701, 0.8021, 0.651], ["O", 0.4742, 0.4823, 0.6502], ["O", 0.1846, 0.1304, 0.7019], ["Sc", 0.6306, 0.8453, 0.8854], ["Al", 0.8444, 0.3387, 0.869], ["O", 0.3527, 0.1759, 0.9614], ["Sc", 0.6904, 0.8694, 0.7776], ["O", 0.515, 0.3158, 0.7016], ["O", 0.9078, 0.9822, 0.8094]]}, "structure_after_r2scan": {"lattice_angstrom": [[9.567, 5.524, 0.0], [-9.567, 5.524, 0.0], [0.0, 0.0, 45.878]], "sites_fractional": [["Ga", 0.9967, 0.4933, 0.6133], ["Ga", 0.1654, 0.8267, 0.6113], ["Ga", 0.9993, 0.9965, 0.6113], ["Ga", 0.162, 0.3277, 0.6097], ["Ga", 0.3311, 0.6604, 0.6126], ["Ga", 0.3351, 0.1626, 0.6121], ["Ga", 0.4954, 0.495, 0.6102], ["Ga", 0.6687, 0.8337, 0.6128], ["Ga", 0.4972, 0.9958, 0.6097], ["Ga", 0.6612, 0.3266, 0.6126], ["Ga", 0.8285, 0.6643, 0.6107], ["Ga", 0.8296, 0.1596, 0.6115], ["N", 0.1639, 0.6581, 0.5981], ["N", 0.3303, 0.9935, 0.5968], ["N", 0.1675, 0.1632, 0.598], ["N", 0.3294, 0.4956, 0.597], ["N", 0.4985, 0.8276, 0.5983], ["N", 0.4983, 0.3301, 0.597], ["N", 0.6621, 0.665, 0.5976], ["N", 0.8338, 0.9979, 0.5969], ["N", 0.6657, 0.164, 0.5975], ["N", 0.8303, 0.4957, 0.599], ["N", 0.9987, 0.8278, 0.5974], ["N", 0.9942, 0.3277, 0.5977], ["Ga", 0.1663, 0.6653, 0.5555], ["Ga", 0.3327, 0.9992, 0.5548], ["Ga", 0.1671, 0.166, 0.5552], ["Ga", 0.333, 0.5, 0.5547], ["Ga", 0.5, 0.832, 0.5554], ["Ga", 0.4998, 0.3327, 0.555], ["Ga", 0.6661, 0.6671, 0.5551], ["Ga", 0.8335, 0.9999, 0.5549], ["Ga", 0.667, 0.167, 0.555], ["Ga", 0.833, 0.4992, 0.5558], ["Ga", 0.0002, 0.8327, 0.5551], ["Ga", 0.9988, 0.3328, 0.5551], ["N", 0.0, 0.5, 0.541], ["N", 0.1667, 0.8333, 0.541], ["N", 0.0, 0.0, 0.541], ["N", 0.1667, 0.3333, 0.541], ["N", 0.3333, 0.6667, 0.541], ["N", 0.3333, 0.1667, 0.541], ["N", 0.5, 0.5, 0.541], ["N", 0.6667, 0.8333, 0.541], ["N", 0.5, 0.0, 0.541], ["N", 0.6667, 0.3333, 0.541], ["N", 0.8333, 0.6667, 0.541], ["N", 0.8333, 0.1667, 0.541], ["Ga", 0.0, 0.5, 0.4983], ["Ga", 0.1667, 0.8333, 0.4983], ["Ga", 0.0, 0.0, 0.4983], ["Ga", 0.1667, 0.3333, 0.4983], ["Ga", 0.3333, 0.6667, 0.4983], ["Ga", 0.3333, 0.1667, 0.4983], ["Ga", 0.5, 0.5, 0.4983], ["Ga", 0.6667, 0.8333, 0.4983], ["Ga", 0.5, 0.0, 0.4983], ["Ga", 0.6667, 0.3333, 0.4983], ["Ga", 0.8333, 0.6667, 0.4983], ["Ga", 0.8333, 0.1667, 0.4983], ["N", 0.1667, 0.6667, 0.4844], ["N", 0.3333, 1.0, 0.4844], ["N", 0.1667, 0.1667, 0.4844], ["N", 0.3333, 0.5, 0.4844], ["N", 0.5, 0.8333, 0.4844], ["N", 0.5, 0.3333, 0.4844], ["N", 0.6667, 0.6667, 0.4844], ["N", 0.8333, 1.0, 0.4844], ["N", 0.6667, 0.1667, 0.4844], ["N", 0.8333, 0.5, 0.4844], ["N", 0.0, 0.8333, 0.4844], ["N", 1.0, 0.3333, 0.4844], ["Ga", 0.1667, 0.6667, 0.4417], ["Ga", 0.3333, 1.0, 0.4417], ["Ga", 0.1667, 0.1667, 0.4417], ["Ga", 0.3333, 0.5, 0.4417], ["Ga", 0.5, 0.8333, 0.4417], ["Ga", 0.5, 0.3333, 0.4417], ["Ga", 0.6667, 0.6667, 0.4417], ["Ga", 0.8333, 1.0, 0.4417], ["Ga", 0.6667, 0.1667, 0.4417], ["Ga", 0.8333, 0.5, 0.4417], ["Ga", 0.0, 0.8333, 0.4417], ["Ga", 1.0, 0.3333, 0.4417], ["N", 0.0, 0.5, 0.4278], ["N", 0.1667, 0.8333, 0.4278], ["N", 0.0, 0.0, 0.4278], ["N", 0.1667, 0.3333, 0.4278], ["N", 0.3333, 0.6667, 0.4278], ["N", 0.3333, 0.1667, 0.4278], ["N", 0.5, 0.5, 0.4278], ["N", 0.6667, 0.8333, 0.4278], ["N", 0.5, 0.0, 0.4278], ["N", 0.6667, 0.3333, 0.4278], ["N", 0.8333, 0.6667, 0.4278], ["N", 0.8333, 0.1667, 0.4278], ["Ga", 0.0, 0.5, 0.3851], ["Ga", 0.1667, 0.8333, 0.3851], ["Ga", 0.0, 0.0, 0.3851], ["Ga", 0.1667, 0.3333, 0.3851], ["Ga", 0.3333, 0.6667, 0.3851], ["Ga", 0.3333, 0.1667, 0.3851], ["Ga", 0.5, 0.5, 0.3851], ["Ga", 0.6667, 0.8333, 0.3851], ["Ga", 0.5, 0.0, 0.3851], ["Ga", 0.6667, 0.3333, 0.3851], ["Ga", 0.8333, 0.6667, 0.3851], ["Ga", 0.8333, 0.1667, 0.3851], ["N", 0.1667, 0.6667, 0.3712], ["N", 0.3333, 1.0, 0.3712], ["N", 0.1667, 0.1667, 0.3712], ["N", 0.3333, 0.5, 0.3712], ["N", 0.5, 0.8333, 0.3712], ["N", 0.5, 0.3333, 0.3712], ["N", 0.6667, 0.6667, 0.3712], ["N", 0.8333, 1.0, 0.3712], ["N", 0.6667, 0.1667, 0.3712], ["N", 0.8333, 0.5, 0.3712], ["N", 0.0, 0.8333, 0.3712], ["N", 1.0, 0.3333, 0.3712], ["H", 0.3333, 1.0, 0.3489], ["H", 0.1667, 0.1667, 0.3489], ["H", 0.3333, 0.5, 0.3489], ["H", 0.5, 0.8333, 0.3489], ["H", 0.6667, 0.6667, 0.3489], ["H", 0.6667, 0.1667, 0.3489], ["H", 0.8333, 0.5, 0.3489], ["H", 0.0, 0.8333, 0.3489], ["H", 1.0, 0.3333, 0.3489], ["Ga", 0.9992, 0.502, 0.0003], ["Ga", 0.1685, 0.8397, 0.9997], ["Ga", 0.001, 0.0036, 0.0001], ["Ga", 0.1716, 0.3347, 0.0001], ["Ga", 0.3403, 0.6768, 0.9998], ["Ga", 0.3365, 0.1714, 0.0018], ["Ga", 0.5048, 0.5023, 0.9999], ["Ga", 0.6693, 0.8394, 0.9992], ["Ga", 0.5003, 0.0057, 0.0022], ["Ga", 0.67, 0.3399, 0.9997], ["Ga", 0.8372, 0.6741, 0.0001], ["Ga", 0.835, 0.17, 0.9992], ["N", 0.169, 0.6709, 0.0126], ["N", 0.333, 0.0034, 0.0149], ["N", 0.1692, 0.1695, 0.0146], ["N", 0.3369, 0.5065, 0.0127], ["N", 0.5022, 0.8393, 0.015], ["N", 0.5043, 0.3366, 0.0148], ["N", 0.6691, 0.6716, 0.0134], ["N", 0.8362, 0.0053, 0.0139], ["N", 0.6695, 0.1732, 0.0138], ["N", 0.8344, 0.5045, 0.0142], ["N", 0.0033, 0.8386, 0.0143], ["N", 0.0047, 0.3371, 0.0135], ["Ga", 0.1672, 0.6674, 0.056], ["Ga", 0.3329, 0.0001, 0.057], ["Ga", 0.1666, 0.1667, 0.0568], ["Ga", 0.3338, 0.501, 0.056], ["Ga", 0.5005, 0.8338, 0.0569], ["Ga", 0.501, 0.3338, 0.0569], ["Ga", 0.6671, 0.6676, 0.0561], ["Ga", 0.8336, 0.0007, 0.0562], ["Ga", 0.6675, 0.168, 0.0564], ["Ga", 0.8331, 0.5005, 0.0566], ["Ga", 0.0005, 0.8341, 0.0566], ["Ga", 0.0006, 0.3335, 0.0562], ["N", 0.0, 0.5, 0.0706], ["N", 0.1667, 0.8333, 0.0706], ["N", 0.0, 0.0, 0.0706], ["N", 0.1667, 0.3333, 0.0706], ["N", 0.3333, 0.6667, 0.0706], ["N", 0.3333, 0.1667, 0.0706], ["N", 0.5, 0.5, 0.0706], ["N", 0.6667, 0.8333, 0.0706], ["N", 0.5, 0.0, 0.0706], ["N", 0.6667, 0.3333, 0.0706], ["N", 0.8333, 0.6667, 0.0706], ["N", 0.8333, 0.1667, 0.0706], ["Ga", 0.0, 0.5, 0.1132], ["Ga", 0.1667, 0.8333, 0.1132], ["Ga", 0.0, 0.0, 0.1132], ["Ga", 0.1667, 0.3333, 0.1132], ["Ga", 0.3333, 0.6667, 0.1132], ["Ga", 0.3333, 0.1667, 0.1132], ["Ga", 0.5, 0.5, 0.1132], ["Ga", 0.6667, 0.8333, 0.1132], ["Ga", 0.5, 0.0, 0.1132], ["Ga", 0.6667, 0.3333, 0.1132], ["Ga", 0.8333, 0.6667, 0.1132], ["Ga", 0.8333, 0.1667, 0.1132], ["N", 0.1667, 0.6667, 0.1272], ["N", 0.3333, 1.0, 0.1272], ["N", 0.1667, 0.1667, 0.1272], ["N", 0.3333, 0.5, 0.1272], ["N", 0.5, 0.8333, 0.1272], ["N", 0.5, 0.3333, 0.1272], ["N", 0.6667, 0.6667, 0.1272], ["N", 0.8333, 1.0, 0.1272], ["N", 0.6667, 0.1667, 0.1272], ["N", 0.8333, 0.5, 0.1272], ["N", 0.0, 0.8333, 0.1272], ["N", 1.0, 0.3333, 0.1272], ["Ga", 0.1667, 0.6667, 0.1698], ["Ga", 0.3333, 1.0, 0.1698], ["Ga", 0.1667, 0.1667, 0.1698], ["Ga", 0.3333, 0.5, 0.1698], ["Ga", 0.5, 0.8333, 0.1698], ["Ga", 0.5, 0.3333, 0.1698], ["Ga", 0.6667, 0.6667, 0.1698], ["Ga", 0.8333, 1.0, 0.1698], ["Ga", 0.6667, 0.1667, 0.1698], ["Ga", 0.8333, 0.5, 0.1698], ["Ga", 0.0, 0.8333, 0.1698], ["Ga", 1.0, 0.3333, 0.1698], ["N", 0.0, 0.5, 0.1838], ["N", 0.1667, 0.8333, 0.1838], ["N", 0.0, 0.0, 0.1838], ["N", 0.1667, 0.3333, 0.1838], ["N", 0.3333, 0.6667, 0.1838], ["N", 0.3333, 0.1667, 0.1838], ["N", 0.5, 0.5, 0.1838], ["N", 0.6667, 0.8333, 0.1838], ["N", 0.5, 0.0, 0.1838], ["N", 0.6667, 0.3333, 0.1838], ["N", 0.8333, 0.6667, 0.1838], ["N", 0.8333, 0.1667, 0.1838], ["Ga", 0.0, 0.5, 0.2264], ["Ga", 0.1667, 0.8333, 0.2264], ["Ga", 0.0, 0.0, 0.2264], ["Ga", 0.1667, 0.3333, 0.2264], ["Ga", 0.3333, 0.6667, 0.2264], ["Ga", 0.3333, 0.1667, 0.2264], ["Ga", 0.5, 0.5, 0.2264], ["Ga", 0.6667, 0.8333, 0.2264], ["Ga", 0.5, 0.0, 0.2264], ["Ga", 0.6667, 0.3333, 0.2264], ["Ga", 0.8333, 0.6667, 0.2264], ["Ga", 0.8333, 0.1667, 0.2264], ["N", 0.1667, 0.6667, 0.2404], ["N", 0.3333, 1.0, 0.2404], ["N", 0.1667, 0.1667, 0.2404], ["N", 0.3333, 0.5, 0.2404], ["N", 0.5, 0.8333, 0.2404], ["N", 0.5, 0.3333, 0.2404], ["N", 0.6667, 0.6667, 0.2404], ["N", 0.8333, 1.0, 0.2404], ["N", 0.6667, 0.1667, 0.2404], ["N", 0.8333, 0.5, 0.2404], ["N", 0.0, 0.8333, 0.2404], ["N", 1.0, 0.3333, 0.2404], ["H", 0.3333, 1.0, 0.2626], ["H", 0.1667, 0.1667, 0.2626], ["H", 0.3333, 0.5, 0.2626], ["H", 0.5, 0.8333, 0.2626], ["H", 0.6667, 0.6667, 0.2626], ["H", 0.6667, 0.1667, 0.2626], ["H", 0.8333, 0.5, 0.2626], ["H", 0.0, 0.8333, 0.2626], ["H", 1.0, 0.3333, 0.2626], ["Sc", 0.9865, 0.3092, 0.6733], ["O", 0.6903, 0.7158, 0.8588], ["Sc", 0.1943, 0.694, 0.9316], ["O", 0.2492, 0.5112, 0.7782], ["Sc", 0.8405, 0.7074, 0.7289], ["O", 0.7001, 0.4727, 0.7551], ["O", 0.5636, 0.1628, 0.7511], ["O", 0.9554, 0.2598, 0.7811], ["O", 0.944, 0.8071, 0.8876], ["O", 0.9488, 0.2672, 0.856], ["O", 0.8284, 0.9852, 0.8763], ["O", 0.9986, 0.9775, 0.6506], ["Al", 0.4793, 0.8715, 0.825], ["O", 0.2222, 0.2846, 0.8121], ["O", 0.5496, 0.7483, 0.8131], ["Sc", 0.012, 0.3458, 0.9358], ["Sc", 0.0474, 0.4689, 0.778], ["Al", 0.4892, 0.3202, 0.9401], ["O", 0.8113, 0.5216, 0.7014], ["Al", 0.1417, 0.1546, 0.9393], ["O", 0.774, 0.8259, 0.7045], ["O", 0.4961, 0.498, 0.7931], ["O", 0.7367, 0.527, 0.9093], ["O", 0.0082, 0.2705, 0.718], ["O", 0.0819, 0.1202, 0.8558], ["Al", 0.8415, 0.5282, 0.9426], ["O", 0.5127, 0.9991, 0.65], ["Al", 0.5765, 0.6073, 0.8269], ["O", 0.5398, 0.2692, 0.8033], ["O", 0.8345, 0.1983, 0.9599], ["O", 0.1634, 0.6984, 0.7054], ["O", 0.667, 0.2293, 0.8624], ["Al", 0.6195, 0.4409, 0.7889], ["Al", 0.5964, 0.751, 0.7128], ["O", 0.4923, 0.1683, 0.9198], ["O", 0.3579, 0.8792, 0.7484], ["Al", 0.162, 0.791, 0.803], ["O", 0.2909, 0.4181, 0.7007], ["O", 0.9812, 0.4987, 0.96], ["O", 0.008, 0.7592, 0.822], ["Al", 0.1786, 0.7877, 0.7386], ["O", 0.0402, 0.8181, 0.7443], ["O", 0.7069, 0.8734, 0.6524], ["O", 0.3456, 0.1348, 0.6508], ["Al", 0.8931, 0.6303, 0.8892], ["O", 0.1846, 0.8577, 0.9589], ["O", 0.2998, 0.7653, 0.8144], ["Sc", 0.3699, 0.7253, 0.7743], ["O", 0.0497, 0.2026, 0.9132], ["O", 0.6019, 0.9822, 0.9138], ["O", 0.3231, 0.3315, 0.7487], ["Al", 0.3195, 0.4011, 0.7836], ["O", 0.1759, 0.3175, 0.9593], ["Al", 0.8842, 0.5796, 0.8253], ["O", 0.4594, 0.471, 0.8518], ["O", 0.3998, 0.1766, 0.8613], ["Sc", 0.9961, 0.647, 0.6777], ["O", 0.3332, 0.6427, 0.6536], ["Sc", 0.3634, 0.515, 0.9342], ["Sc", 0.4635, 0.0185, 0.8818], ["Al", 0.1638, 0.2436, 0.7247], ["O", 0.3645, 0.7071, 0.958], ["O", 0.9838, 0.4743, 0.6543], ["O", 0.981, 0.8093, 0.6907], ["O", 0.14, 0.679, 0.7703], ["Sc", 0.0212, 0.9391, 0.7749], ["Sc", 0.5722, 0.5375, 0.8888], ["O", 0.4895, 0.006, 0.9617], ["Al", 0.4316, 0.4107, 0.7176], ["O", 0.1881, 0.5168, 0.92], ["O", 0.6441, 0.1404, 0.6958], ["O", 0.6548, 0.8577, 0.9609], ["O", 0.8634, 0.6815, 0.9606], ["Al", 0.8521, 0.8401, 0.6695], ["O", 0.5408, 0.8628, 0.6955], ["Al", 0.4927, 0.1452, 0.6725], ["Sc", 0.1731, 0.9976, 0.6771], ["Sc", 0.0158, 0.8542, 0.9326], ["O", 0.4899, 0.4678, 0.9608], ["O", 0.7176, 0.557, 0.8181], ["O", 0.0019, 0.6512, 0.9185], ["Sc", 0.6434, 0.4863, 0.6728], ["O", 0.5417, 0.9407, 0.7879], ["O", 0.5011, 0.8702, 0.863], ["Al", 0.9736, 0.1515, 0.8793], ["O", 0.357, 0.9937, 0.6937], ["Al", 0.6604, 0.0054, 0.6694], ["O", 0.9289, 0.4762, 0.8061], ["O", 0.8895, 0.5186, 0.8616], ["Al", 0.5377, 0.2063, 0.838], ["O", 0.4102, 0.3761, 0.9112], ["O", 0.8512, 0.3203, 0.9085], ["O", 0.5358, 0.7581, 0.748], ["Al", 0.9221, 0.1587, 0.7492], ["O", 0.7507, 0.0298, 0.7471], ["O", 0.5696, 0.5782, 0.7084], ["Sc", 0.3318, 0.8153, 0.6773], ["O", 0.2185, 0.9613, 0.7894], ["O", 0.1573, 0.3476, 0.65], ["Al", 0.3292, 0.0212, 0.9377], ["Al", 0.3209, 0.4802, 0.6648], ["O", 0.8032, 0.6651, 0.6512], ["O", 0.0531, 0.1132, 0.7536], ["Al", 0.5212, 0.8738, 0.9461], ["Sc", 0.68, 0.1802, 0.9334], ["O", 0.3219, 0.8845, 0.9118], ["Sc", 0.2968, 0.2683, 0.8537], ["O", 0.4644, 0.0281, 0.8303], ["O", 0.517, 0.6633, 0.9091], ["O", 0.0143, 0.0078, 0.9602], ["Sc", 0.012, 0.1897, 0.8176], ["O", 0.8143, 0.7984, 0.7648], ["O", 0.6274, 0.3133, 0.6524], ["O", 0.6746, 0.3618, 0.9572], ["O", 0.8241, 0.1524, 0.6531], ["O", 0.1856, 0.0389, 0.9202], ["Sc", 0.5611, 0.9989, 0.732], ["Sc", 0.4359, 0.0563, 0.7845], ["Sc", 0.9034, 0.8865, 0.8513], ["Sc", 0.6707, 0.3281, 0.7257], ["O", 0.1689, 0.8047, 0.6514], ["O", 0.4734, 0.4843, 0.6506], ["O", 0.1797, 0.135, 0.7013], ["Sc", 0.632, 0.8444, 0.8861], ["Al", 0.8435, 0.3366, 0.8697], ["O", 0.346, 0.1751, 0.9612], ["Sc", 0.6928, 0.8726, 0.7789], ["O", 0.513, 0.3187, 0.7022], ["O", 0.9033, 0.9816, 0.8097]]}, "definitions": "The barrier for holes is the channel's valence edge less the insulator's, and that for electrons is the insulator's conduction edge less the channel's. By our own rule, the glass's valence edge passes over one filled level for every 20 anions, which in oxides usually puts it 0.2 to 0.7 eV under the highest, and with nitrogen can put it further. Its conduction edge passes over up to as many empty levels that are spread over fewer than ten atoms.", "run_times": ["r²SCAN and HSE06 on the channel's crystal (4 atoms): 11 s on 16 vCPUs (Intel Xeon).", "melt, quench and vibrations of the glass with PET-MAD, 6 runs (115 atoms): 2,733 to 3,621 s each on 4 vCPUs (AMD EPYC).", "r²SCAN relaxation of the glass in the DFT code, 6 runs (115 atoms): 91 to 997 s each on 16 vCPUs (AMD EPYC, Intel Xeon).", "levels of the glass in the DFT code, once with HSE06 and twice with dielectric-dependent PBE0, 6 runs (115 atoms): 231 to 349 s each on 16 vCPUs (AMD EPYC, Intel Xeon).", "melt and quench of the insulator on the channel with PET-MAD, 10 runs (297 atoms): 709 to 1,213 s each on 16 vCPUs (AMD EPYC, Intel Xeon).", "r²SCAN relaxation of the stack in the DFT code, 10 runs (387 atoms): 383 to 1,516 s each on 16 vCPUs (AMD EPYC, Intel Xeon)."]}